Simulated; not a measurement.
{"formula": "C13H18ClNO2", "space_group": "P-1", "property": "refractive index and optical absorption", "method": {"name": "r²SCAN+rVV10 by independent particles, moved to HSE06's gap, without excitons, local fields, phonons or spin–orbit coupling", "program": "dft", "known_error": "In our tests on three crystals of molecules or rare-gas atoms the refractive index was 6 to 9% too high, partly because their relaxed cells are denser than the measured ones."}, "notes": ["Local fields, which are strong in a molecule or a molecular ion, would lower the index most along its bonds, and can halve the birefringence, though they hardly changed a carbonate's.", "The onsets rest on HSE06's gap, which is too narrow in such crystals, and leave out excitons, which lower a real edge and so take back much of that error, or reverse it. In our two tests, that gap lay 0.3 and 0.4 eV above the measured edge of absorption.", "Coordinates of k are in the reciprocal axes of the conventional cell.", "The remaining notes are on the crystal's structure and ground state.", "In a crystal of molecules, the gap in r²SCAN+rVV10 was typically 35 to 45% narrower than by G₀W₀ in our tests."], "values": {"refractive_index_at_long_wavelengths": 1.77, "electronic_permittivity": 3.13, "refractive_index_at_589_nm": 1.83, "refractive_index_at_589_nm_by_polarisation": {"at 15° from b": 1.55, "at 38° from a": 1.79, "at 25° from c": 2.1}, "birefringence_at_long_wavelengths": 0.439, "birefringence_at_589_nm": 0.542, "abbe_number": 16, "onset_of_direct_absorption_at_1_per_μm_eV": 3.93, "onset_above_band_gap_eV": 0.1, "onset_of_direct_absorption_at_10_per_μm_eV": 3.95, "direct_absorption_at_589_nm_per_μm": 0, "efficiency_of_an_ideal_solar_cell_0.5_μm_thick_by_direct_absorption_percent": 0.1}, "structure": {"cell": {"a": 5.464, "b": 7.309, "c": 16, "alpha": 84.07, "beta": 89.76, "gamma": 71.96}, "sites": [["C", "2i", 0.0334, 0.1831, 0.3382], ["C", "2i", 0.0735, 0.7096, 0.747], ["C", "2i", 0.0754, 0.642, 0.373], ["C", "2i", 0.1242, 0.2501, 0.1849], ["C", "2i", 0.1291, 0.1653, 0.7837], ["C", "2i", 0.132, 0.7233, 0.2242], ["C", "2i", 0.167, 0.7751, 0.5942], ["C", "2i", 0.1811, 0.2453, 0.6367], ["C", "2i", 0.2292, 0.6279, 0.3034], ["C", "2i", 0.2522, 0.7853, 0.0749], ["C", "2i", 0.2842, 0.1493, 0.7144], ["C", "2i", 0.3083, 0.7079, 0.1549], ["C", "2i", 0.4543, 0.7636, 0.0106], ["H", "2i", 0.0894, 0.5171, 0.9018], ["H", "2i", 0.0556, 0.8645, 0.0537], ["H", "2i", 0.0909, 0.8557, 0.5337], ["H", "2i", 0.1023, 0.0273, 0.3332], ["H", "2i", 0.1359, 0.7269, 0.9136], ["H", "2i", 0.1405, 0.3151, 0.0531], ["H", "2i", 0.1428, 0.5535, 0.7421], ["H", "2i", 0.1534, 0.5678, 0.4338], ["H", "2i", 0.201, 0.2236, 0.3567], ["H", "2i", 0.2121, 0.0889, 0.8438], ["H", "2i", 0.2072, 0.0949, 0.1809], ["H", "2i", 0.2396, 0.7521, 0.7657], ["H", "2i", 0.2326, 0.6213, 0.5852], ["H", "2i", 0.2824, 0.3069, 0.1963], ["H", "2i", 0.3355, 0.8156, 0.6114], ["H", "2i", 0.4305, 0.5418, 0.3104], ["H", "2i", 0.4849, 0.0624, 0.72], ["H", "2i", 0.5086, 0.6279, 0.171], ["O", "2i", 0.3111, 0.2966, 0.9654], ["O", "2i", 0.3798, 0.807, 0.9343], ["N", "2i", 0.0051, 0.3365, 0.1014], ["Cl", "2i", 0.3778, 0.2215, 0.5503]], "relaxed_in": "r²SCAN+rVV10", "starting_structure": "a measured one from the Crystallography Open Database"}, "ground_state": {"method": "r²SCAN+rVV10", "program": "dft", "energy_above_hull_meV_per_atom": 156, "magnetic_order": "none"}, "notes_on_the_results": {"notes": ["Every transition is moved up by 0.80 eV, which makes the least direct gap 3.93 eV, as in HSE06. The band gap in HSE06 is 3.83 eV, and without phonons nothing is absorbed between the two.", "The transition across r²SCAN+rVV10's least direct gap, at the zone-boundary point k = (0, 0, 0.5), is allowed: its Kane energy 2|p|²/m is 1.47 eV, as a mean over polarisations.", "Some polarisation reaches 1 per μm at 3.93 eV, and at 4.88 eV all of them do, a spread of 0.95 eV. The first polarisation lies at 29° from c and the last at 29° from a, 41° apart.", "Up to 11 eV, the mean ε₂, smoothed by 0.1 eV, has 5 peaks, of which the lowest in energy and the most prominent are 6.0 at 4.2 eV, 2.1 at 5.2 eV, 1.4 at 5.9 eV and 1.1 at 7.1 eV."]}, "run_times": {"this_property": ["HSE06 single point with band energies (70 atoms, 12 k-points, bands at 8 k-points): 36 s on 32 vCPUs (Intel Xeon).", "r²SCAN+rVV10 single point with independent-particle optics (70 atoms, 30 k-points, 250 bands, k·p interpolation between the k-points): 48 s on 16 vCPUs (Intel Xeon).", "r²SCAN+rVV10 single point with independent-particle optics (70 atoms, 30 k-points, 1 k-point for the optics, 94 empty bands): 21 s on 16 vCPUs (AMD EPYC).", "Together these used 38 vCPU-minutes."]}}